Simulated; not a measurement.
{"formula": "PbTh(AsO4)2", "space_group": "C2/m", "property": "orbital make-up of the electronic states", "method": {"name": "r²SCAN, with Löwdin's projections of the states", "program": "our DFT code", "known_error": "In our tests on 61 crystals, our DFT code and VASP agreed within 0.05 eV on a centre and 1 point on a share nine times in ten, but another choice of orbitals often changes a share by 10 to 60% of itself, and typically moves a centre by 0.1 eV, or by 0.3 for an early metal's d and 0.7 for a metal's p."}, "notes": ["Our DFT code projects the states on free atoms' orbitals, made orthogonal by Löwdin's method, and our own script averages over energy, so counts and shares are approximate.", "A shell's centre is the mean energy of the middle 80% of its filled states, over all its element's atoms, and its marks are the means around their 10% and 90% points. Its count includes its share of the bonds, so a formally empty shell has one too.", "What a shell has below the lowest energy that is counted, as in the 2s bands of N, O and F, is left out, so its count can be short.", "Energies are from the valence-band top, and states are counted down to −12 eV, or −17 for Pb 6s and As 4s. A shell may have gaps between its marks, so its centre is a mean and needn't be a level. Weight in a distant band can pull a mark far out, and the centre too.", "The shares of the highest filled and the lowest empty state are means over any states that are degenerate with them. Those within 0.3 eV can differ, since a flatter band nearby can outweigh that state.", "In reality the 5f states of Th are much changed by spin–orbit coupling and by correlation, which are left out, so their figures are only a rough guide.", "The rest of the states lies in shells that aren't named, such as most elements' outer s, or in no orbital, as between the atoms. Most metals' empty p shells aren't projected on, so their neighbours' counts and shares take in part of that weight.", "The d shell of Th is wide enough to take in part of the neighbours' states, so its weight in the filled states can be too high.", "The f shell of Th is empty in the free atom, so its count is mixed in from other states, and its weight in the filled states depends much on the projection.", "r²SCAN puts the empty f levels of Th too low, so their share of the lowest empty states can be too high.", "These states are calculated without spin–orbit coupling, which would split Pb 6p, Th 5f and Th 6d.", "The remaining notes are on the crystal's structure and ground state.", "The gap in r²SCAN is typically 20 to 30% too narrow, by our tests.", "With spin–orbit coupling a gap in r²SCAN is usually too narrow, so it needn't be nearer the real one than the gap without."], "values": {"filled_shells": {"Pb 6s": {"electrons_per_atom": 1.9, "centre_eV": -4.78, "lower_mark_eV": -7.0, "upper_mark_eV": -0.2}, "Pb 6p": {"electrons_per_atom": 0.7, "centre_eV": -2.87, "lower_mark_eV": -5.2, "upper_mark_eV": -1.4}, "Th 6d": {"electrons_per_atom": 1.3, "centre_eV": -3.47, "lower_mark_eV": -6.7, "upper_mark_eV": -1.4}, "Th 5f": {"electrons_per_atom": 0.6, "centre_eV": -2.19, "lower_mark_eV": -5.0, "upper_mark_eV": -0.7}, "As 4s": {"electrons_per_atom": 0.5, "centre_eV": -8.11, "lower_mark_eV": -10.3, "upper_mark_eV": -7.0}, "As 4p": {"electrons_per_atom": 1.2, "centre_eV": -4.51, "lower_mark_eV": -5.3, "upper_mark_eV": -2.8}, "O 2p": {"electrons_per_atom": 4.9, "centre_eV": -2.27, "lower_mark_eV": -5.4, "upper_mark_eV": -0.6}}, "shares_within_0.3_eV_of_the_valence_band_top_percent": {"O 2p": 82, "Pb 6s": 12, "As 4p": 1, "Th 5f": 1, "Th 6d": 1, "the rest": 3}, "shares_within_0.3_eV_of_the_conduction_band_bottom_percent": {"Pb 6p": 44, "O 2p": 13, "As 4s": 12, "Th 5f": 8, "Th 6d": 4, "As 4p": 1, "the rest": 17}, "shares_of_the_highest_filled_state_percent": {"O 2p": 76, "Pb 6s": 18, "Th 5f": 2, "As 4p": 1, "the rest": 2}, "shares_of_the_lowest_empty_state_percent": {"Pb 6p": 38, "As 4s": 19, "Th 6d": 14, "O 2p": 13, "As 4p": 1, "the rest": 17}}, "structure": {"cell": {"a": 8.473, "b": 5.764, "c": 8.072, "beta": 89.03}, "sites": [["Pb", "2a", 0, 0, 0], ["Th", "2c", 0, 0, 0.5], ["As", "4i", 0.3749, 0, 0.2531], ["O", "4i", 0.2602, 0, 0.4279], ["O", "4i", 0.2888, 0, 0.0712], ["O", "8j", 0.0134, 0.2556, 0.7263]], "relaxed_in": "r²SCAN", "starting_structure": "a calculated one from the Alexandria database"}, "ground_state": {"method": "r²SCAN", "program": "our DFT code", "energy_above_hull_meV_per_atom": 35, "magnetic_order": "none"}, "run_times": {"this_property": ["Our DFT code, r²SCAN single point with density of states (12 atoms, 108 k-points, 1,008-point k-mesh for the density of states): 12 s on 16 vCPUs (AMD EPYC)."]}}